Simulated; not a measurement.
{"formula": "Mg5Ir4Sn", "space_group": "C2/m", "property": "Mössbauer parameters", "of": {"nucleus": "119Sn"}, "method": {"name": "r²SCAN", "program": "dft", "known_error": "In our tests its isomer shifts missed 27 measured ones by 0.12 mm/s on average, and its splittings were typically a quarter off, and too large for tin(II)."}, "notes": ["The parameters are for atoms at rest. Velocities are for the γ ray of 23.87 keV. The splitting has the sign of eQVzz, for the excited level's tabulated quadrupole moment Q of −132 mb (Stone, IAEA, INDC(NDS)-0833, 2021).", "The isomer shift is against CaSnO₃ or SnO₂, from the density at the nucleus by a straight line that is fitted to the measured shifts of 27 sites. How well it ranks similar crystals hasn't been tested.", "Spin–orbit coupling is left out, which can move the gradients at and beside Ir and Sn. In our tests it moved some heavy elements' by next to nothing, and Bi's in Bi₂Se₃ by over half."], "values": {"sites": {"Sn": {"isomer_shift_mm_per_s": 1.24, "quadrupole_splitting_mm_per_s": -0.76, "Vzz_1e21_V_per_m2": 8.74, "asymmetry": 0.51, "Vzz_axis": "towards a neighbouring Mg"}}}, "structure": {"cell": {"a": 13.757, "b": 4.411, "c": 5.503, "beta": 108.2}, "sites": [["Mg", "2a", 0, 0, 0], ["Mg", "4i", 0.2099, 0, 0.3087], ["Mg", "4i", 0.3887, 0, 0.1027], ["Ir", "4i", 0.1975, 0, 0.7936], ["Ir", "4i", 0.4066, 0, 0.6197], ["Sn", "2c", 0, 0, 0.5]], "relaxed_in": "r²SCAN", "starting_structure": "a calculated one from the Alexandria database"}, "ground_state": {"method": "r²SCAN", "program": "dft", "energy_above_hull_meV_per_atom": 87, "magnetic_order": "none"}, "notes_on_the_results": {"notes": ["By Löwdin's projections, Sn's valence shell holds 1.45 s and 3.33 p electrons, of which the p orbital along the axis of Vzz holds 1.11 electrons, and the two across it 1.11 each on average. These counts move charge from anions to cations, so they compare only between sites with like neighbours, and to about 0.03 electron. In our tests an imbalance of under 0.2 electron followed the gradient poorly. In a few test crystals an s electron was worth about +3.6 mm/s of shift, and a p electron −0.4."]}, "run_times": {"this_property": ["r²SCAN single point with electric field gradients, 2 runs (10 atoms): 17 s (1,296 k-points) and 38 s (2,646 k-points) on 16 vCPUs (AMD EPYC).", "r²SCAN single point (10 atoms, 576 k-points): 10 s on 16 vCPUs (AMD EPYC).", "Together these used 17 vCPU-minutes."]}}